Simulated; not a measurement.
{"formula": "Ti12Sb3Te", "space_group": "Pmmm", "property": "Mössbauer parameters", "of": {"nucleus": "121Sb"}, "method": {"name": "r²SCAN", "program": "dft", "known_error": "In our tests its isomer shifts missed 16 measured ones by 0.5 mm/s on average, and its quadrupole couplings missed 83 measured ones of various elements, three of them Sb's, by 10% in the median."}, "notes": ["The parameters are for atoms at rest. Velocities are for the γ ray of 37.13 keV. The coupling is eQVzz, for the ground level's tabulated quadrupole moment Q of −543 mb (Stone, IAEA, INDC(NDS)-0833, 2021). A site's number counts its element's sites in the structure's order.", "The hyperfine field rests on the calculated magnetic order, leaves out its orbital and dipolar parts, and isn't given as a value. At Sb in Pd₂MnSb it was 15% too large (Phys. Rev. C 13, OSTI 7362589).", "The isomer shift is against InSb, from the density at the nucleus by a straight line that is fitted to the measured shifts of 16 sites. In our tests that line put InSb itself at +0.47 mm/s, and not at zero. How well it ranks similar crystals hasn't been tested.", "Spin–orbit coupling is left out, which can move the gradients at and beside Sb and Te. In our tests it moved some heavy elements' by next to nothing, and Bi's in Bi₂Se₃ by over half.", "The gradients are those of the magnetic state, whose order, uneven filling of the orbitals or slight distortion can give a site a gradient or an asymmetry that the structure's symmetry forbids.", "The remaining notes are on the crystal's structure and ground state.", "r²SCAN can give a metal moments that are too large, or that the real one lacks, and can choose the wrong order."], "caution": "Some of these results are doubtful; see the notes after them.", "values": {"sites": {"Sb1": {"isomer_shift_mm_per_s": 2.96, "quadrupole_coupling_mm_per_s": -0.24, "Vzz_1e21_V_per_m2": 0.54, "asymmetry": 0.78, "Vzz_axis": "along c", "contact_hyperfine_field_T": null}, "Sb2": {"isomer_shift_mm_per_s": 3.01, "quadrupole_coupling_mm_per_s": 0.1, "Vzz_1e21_V_per_m2": -0.22, "asymmetry": 0.61, "Vzz_axis": "along c", "contact_hyperfine_field_T": null}}, "mean_isomer_shift_mm_per_s": 2.99}, "structure": {"cell": {"a": 5.223, "b": 5.218, "c": 10.43}, "sites": [["Ti", "2m", 0, 0.25, 0], ["Ti", "2n", 0, 0.2473, 0.5], ["Ti", "2s", 0.5, 0, 0.1251], ["Ti", "2s", 0.5, 0, 0.3739], ["Ti", "4x", 0.2492, 0.5, 0.2512], ["Sb", "1f", 0.5, 0.5, 0], ["Sb", "2q", 0, 0, 0.2507], ["Te", "1h", 0.5, 0.5, 0.5]], "relaxed_in": "r²SCAN", "starting_structure": "a guess, made by putting other elements into another crystal's structure, and relaxing or resizing it with learned potentials"}, "ground_state": {"method": "r²SCAN", "program": "dft", "energy_above_hull_meV_per_atom": 18, "magnetic_order": "ferromagnetic"}, "notes_on_the_results": {"notes": ["At Sb1, a coarser mesh of k-points changes the quadrupole coupling by 0.02 mm/s.", "At Sb1 the calculation gives a contact hyperfine field of −31.7 T, counted as positive along the crystal's net spin moment.", "At Sb2, a coarser mesh of k-points changes the quadrupole coupling by 0.01 mm/s.", "At Sb2 the calculation gives a contact hyperfine field of −30.9 T, counted as positive along the crystal's net spin moment.", "By Löwdin's projections, Sb1's valence shell holds 1.49 s and 3.94 p electrons, of which the p orbital along the axis of Vzz holds 1.31 electrons, and the two across it 1.31 each on average; Sb2's valence shell holds 1.48 s and 3.93 p electrons, of which the p orbital along the axis of Vzz holds 1.31 electrons, and the two across it 1.31 each on average. These counts move charge from anions to cations, so they compare only between sites with like neighbours, and to about 0.03 electron. In our tests an imbalance of under 0.2 electron followed the gradient poorly. In a few test crystals an s electron was worth about −19 mm/s of shift, and a p electron +1."]}, "run_times": {"this_property": ["r²SCAN single point with electric field gradients, 2 runs (16 atoms, spin-polarised): 73 s (294 k-points) and 92 s (648 k-points) on 16 vCPUs (AMD EPYC).", "r²SCAN single point (16 atoms, 384 k-points, spin-polarised): 98 s on 16 vCPUs (AMD EPYC).", "Together these used 70 vCPU-minutes."]}}